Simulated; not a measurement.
{"formula": "NbIrZn", "space_group": "Cmcm", "property": "optical response and colour of a metal", "method": {"name": "r²SCAN", "program": "dft", "known_error": "In our tests on 21 metals, its reflectance near 633 nm missed the measured one by 4 percentage points in the median, but by 19 to 28 in copper, TiN and AuAl₂, and in an earlier test by 38 in VN."}, "notes": ["The spectrum is that of independent particles, without local fields or spin–orbit coupling. The free electrons' damping isn't calculated, but taken as 0.1 eV. The transitions between bands are smeared by 0.1 eV, and their lifetimes, which would smooth peaks and dips, are left out.", "A reflectance is a flat surface's at normal incidence, and the colour is that of its mirror reflection in daylight. They and ε are means over polarisations. The film is free-standing and has that mean ε, and the sunlight is AM1.5G. The sphere is far smaller than the wavelength, and a value for a range is a mean over photon energy.", "The lowest plasmon is taken as the first energy at which ε₁ rises through zero with an ε₂ under 2, or under 5 if that zero is sharp. The strongest peak of energy loss can lie far higher. Over 8 eV ε₁ often grazes zero, so the plasmon can be many eV wide, and another zero could have counted. Its energy hasn't been tested against measurement."], "values": {"unscreened_plasma_energy_of_free_electrons_eV": 4.45, "least_unscreened_plasma_energy_over_polarisations_eV": 4.29, "polarisation_of_plasmon_and_onset": "none, as they are those of the mean ε", "lowest_plasmon_eV": 16.1, "interband_onset_eV": null, "reflectance_percent": {"450 nm": 50, "550 nm": 49, "633 nm": 52, "650 nm": 52}, "permittivity_at_633_nm": {"ε1": 4.5, "ε2": 23}, "interband_ε2": {"0.5 eV": 27, "0.75 eV": 30, "1 eV": 30, "1.25 eV": 25, "1.5 eV": 25, "2 eV": 22, "3 eV": 18, "5 eV": 14}, "colour_CIELAB": {"L*": 76, "a*": 2, "b*": -1, "C*": 2}, "sunlight_absorbed_by_an_opaque_piece_percent": 45, "daylight_through_a_10_nm_film_percent": 22, "width_of_hyperbolic_range_eV": 0.0, "absorption_of_a_small_sphere_in_water_um2_per_um3": {"400 to 700 nm": 11, "700 to 1350 nm": 4.8}, "mean_interband_ε2_from_800_to_2500_nm": 27}, "structure": {"cell": {"a": 4.245, "b": 8.701, "c": 5.113}, "sites": [["Nb", "4c", 0, 0.2898, 0.25], ["Ir", "4c", 0, 0.6116, 0.25], ["Zn", "4a", 0, 0, 0]], "relaxed_in": "r²SCAN", "starting_structure": "a calculated one from the Alexandria database"}, "ground_state": {"method": "r²SCAN", "program": "dft", "energy_above_hull_meV_per_atom": 0, "magnetic_order": "none"}, "notes_on_the_results": {"notes": ["The free electrons' plasma energy is 4.45 eV (4.6 along a, 4.5 along b and 4.3 along c). The mean ε₁ first rises through zero at 0.76 eV, but with an ε₂ of 35 that is too damped to count as a plasmon. The lowest zero that is sharp, or has little loss, is the plasmon at 16.10 eV.", "Up to 8 eV, the mean ε₂ of the transitions between bands has a local peak of 34 at 0.9 eV. It is already over 1 at 0.3 eV, the lowest energy that is looked at, so no onset is given. A clear window, in which it stays under 1 just above the plasmon, is looked for only where the plasmon lies under 5 eV.", "At 633 nm, by axis, ε is 4.8 + 20i along a, 2.5 + 31i along b and 6.2 + 17i along c. Depending on the polarisation, it reflects 50% along a, 59% along b and 46% along c, a contrast of 13 points.", "The absorption of a small sphere of it in water has no strong, clear peak between 0.5 and 5 eV, but rises to 38 μm² per μm³ by 5 eV. The sphere's plasmon needs ε₁ near −3.5 and a small ε₂.", "From 4.17 eV to 4.99 eV, ε₁ is negative for one polarisation and positive for another, and that is the widest of several such stretches. But to count as hyperbolic it has to be larger in size than ε₂ in both, and no such range is 0.05 eV wide. Within that stretch it comes nearest at 4.33 eV, where ε is 1.4 + 18i along a, −1.2 + 15i along b and 0.56 + 15i along c."]}, "run_times": {"this_property": ["r²SCAN single point with independent-particle optics (6 atoms, 600 k-points, 300-point k-mesh for the optics, 94 bands, k·p interpolation between the k-points): 75 s on 4 vCPUs (AMD EPYC)."]}}